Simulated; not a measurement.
{"material": "amorphous SiO₂/largely crystalline HfO₂ with an oxide layer of Ag", "family": "dipole layers between amorphous silica and largely crystalline hafnia", "design": {"dopant": "Ag", "codopant": null, "share": 50}, "added_cations_1e14_per_cm2": {"Ag": 7.26}, "method": "Learned potentials made this structure. NEP89 quenched the two films, and PET-MAD relaxed them, and then, with every mass set to 25 u, melted the middle of the stack at 5000 K, held it at 3200 K for 4.5 ps, cooled it to 1400 K in 9 ps and then to 100 K, and relaxed it. r²SCAN at 500 eV (PAW, Γ point, dipole correction) then relaxed it for up to 12 steps, towards 0.12 eV/Å. Atoms tagged 0 stayed where the potentials put them, and those tagged 2 moved as one body. The undoped stacks' and crystalline oxides' values were calculated beforehand in the DFT code, with the same PAW files. A threshold shift is the vacuum step of a blank, which is the same stack with a layer of HfO₂, less this stack's.", "check_against_measurements": "This method missed its check: for six elements, differences between mean shifts were 0.32 V off, where 0.25 was allowed and predicting no change gives 0.44. That supports a large change's direction, and not its size. The other quantities are unchecked. No measured shift was compared for Ag.", "limits": "There is no silicon channel, gate metal or fixed charge, and the layer was put at the interface by hand. The potentials have no explicit long-range electrostatics. PET-MAD's energies favour large dipoles more than r²SCAN's do, so it probably exaggerates differences between layers. The slab's free faces can set its gap. The melt's height is fixed by an assumed volume for each oxide, which the added thickness mostly repeats.", "note": "This is one small glass. Its step scatters from glass to glass by 0.6 to 1.2 V, depending on the layer, so only the mean of many is a prediction. A state's shares are as the DFT code divides it among the atoms, and another division would give other shares.", "zero_of_the_shifts": "The blank only adds HfO₂ to HfO₂, which should shift nothing, yet its vacuum step lies 0.26 ± 0.05 V from that of the stack with no layer, for an unknown cause. So the zero of these shifts is unsure by about that much, and those from the blank were mostly more negative than the measured ones.", "threshold_shift_of_all_cells_V": {"mean": -0.943, "standard_error": 0.082, "cells": 121, "mean_from_the_stack_with_no_layer": -0.669}, "r2SCAN": {"vacuum_step_hafnia_less_silica_eV": -0.81, "slab_gap_eV": 2.199, "highest_filled_state_shares": {"Si": 0.02, "O": 0.4, "Hf": 0.02, "Ag": 0.57}, "lowest_empty_state_shares": {"Si": 0.03, "O": 0.33, "Hf": 0.02, "Ag": 0.62}, "threshold_shift_V": -0.969, "largest_force_left_eV_per_angstrom": 0.252, "dopants": {"Ag": {"effective_coordination_number": 3.01, "oxygen_bond_angstrom": 2.282, "share_of_its_oxygens_on_Si": 0.5, "share_of_its_oxygens_on_Hf": 0.75}}, "Si_O_Si_bridges": 41, "oxygens_on_one_Si": 14, "O_O_bonds": 0}, "structure_from_the_learned_potentials": {"cell_angstrom": [10.5, 10.5, 28.0], "elements": "Si O O Si O O O O O O O O O O Si O O O O Si O Si O Si O O O Si O O Si O Si Si O O O O O Si O O Si Si Si Si Si O O O O O O Si Si O O O Si Si Si Si O O O O O O Si Si O O O O O Hf O O Hf Hf O O O Hf Hf O Hf O Hf O O Hf O O O O O O O O O O Hf Hf O Hf O Hf Hf Hf O O Hf O O O O O O O O Hf O O O O O O Hf O O Hf O Hf Hf O Hf O Hf Hf Hf O O O Ag Ag Ag Ag Ag Ag O O Ag Ag O O", "tags": "011000001100101101111111010100100110011011101011111001101100001100000110122221121212221222111222221221211121111121112211121121211222111122212122111111111111", "positions_angstrom": [[5.218, 5.362, 7.91], [7.093, 6.546, 14.082], [8.154, 3.796, 9.235], [4.324, 3.213, 6.021], [1.137, 1.319, 5.837], [6.629, 0.207, 6.039], [0.399, 10.289, 7.991], [4.559, 6.758, 7.351], [7.776, 5.674, 16.663], [3.715, 3.068, 15.498], [2.836, 3.386, 5.379], [2.194, 7.564, 6.567], [0.85, 8.123, 9.854], [7.838, 1.337, 8.157], [1.801, 3.943, 9.013], [9.688, 6.025, 9.848], [4.456, 1.588, 6.15], [8.903, 9.084, 9.583], [1.026, 6.082, 11.613], [8.824, 1.102, 11.806], [5.011, 5.444, 9.505], [4.616, 9.679, 9.363], [2.451, 7.189, 13.448], [6.345, 2.662, 11.873], [0.028, 6.51, 5.419], [7.901, 2.362, 12.443], [10.154, 7.907, 7.572], [7.494, 7.965, 13.353], [5.563, 3.87, 5.145], [4.366, 4.037, 7.444], [2.09, 0.1, 15.42], [4.326, 9.26, 6.198], [7.028, 4.199, 5.847], [9.498, 4.664, 8.985], [7.769, 10.353, 11.58], [3.38, 8.829, 8.563], [7.637, 2.713, 6.055], [6.088, 9.044, 9.897], [3.787, 10.21, 10.665], [1.472, 2.885, 6.116], [1.744, 5.634, 9.044], [7.555, 7.813, 11.696], [2.168, 5.752, 12.747], [0.607, 7.782, 6.249], [6.942, 5.481, 15.277], [0.201, 0.11, 6.37], [7.595, 9.035, 10.607], [3.501, 5.417, 11.842], [10.126, 0.807, 12.663], [5.587, 4.032, 11.47], [1.731, 4.612, 13.828], [1.792, 2.91, 7.707], [9.182, 0.542, 6.058], [4.274, 4.594, 10.693], [7.909, 2.206, 9.484], [9.522, 5.233, 7.468], [6.533, 2.013, 10.356], [0.241, 3.693, 9.456], [10.381, 8.952, 8.804], [7.81, 1.194, 6.555], [5.103, 0.162, 6.591], [3.623, 8.076, 7.138], [3.09, 3.626, 9.998], [9.17, 1.608, 10.304], [5.194, 0.178, 8.199], [0.514, 9.245, 5.534], [6.644, 5.122, 7.142], [0.252, 3.848, 5.642], [9.777, 5.136, 5.881], [0.739, 6.481, 10.078], [2.722, 7.706, 18.07], [8.309, 4.967, 5.159], [0.418, 4.564, 19.188], [5.685, 8.625, 21.03], [5.686, 5.906, 20.846], [2.188, 7.16, 22.428], [2.187, 5.906, 20.846], [5.406, 2.153, 13.088], [9.479, 3.455, 18.262], [5.683, 1.905, 22.419], [7.35, 10.063, 19.236], [3.933, 0.612, 22.784], [2.291, 4.95, 16.849], [7.434, 9.742, 21.316], [0.435, 4.497, 21.333], [2.182, 3.38, 21.037], [0.852, 8.764, 17.325], [7.431, 3.052, 22.853], [9.182, 1.905, 22.422], [9.184, 3.383, 21.041], [5.443, 5.256, 15.997], [3.785, 3.458, 17.555], [5.776, 2.979, 17.332], [7.434, 8.306, 22.85], [2.178, 0.656, 20.832], [9.189, 5.911, 20.852], [9.181, 0.658, 20.833], [2.187, 8.627, 21.029], [2.307, 10.414, 17.073], [0.432, 3.051, 22.855], [5.683, 0.654, 20.832], [7.72, 4.476, 19.1], [3.934, 4.495, 21.326], [2.163, 0.992, 18.778], [0.294, 6.96, 17.891], [5.999, 1.165, 18.686], [3.936, 8.308, 22.848], [1.89, 5.914, 18.578], [6.267, 5.336, 18.037], [5.672, 2.784, 15.081], [0.627, 9.834, 19.141], [6.535, 1.043, 15.297], [5.685, 7.158, 22.428], [7.189, 4.003, 14.62], [6.054, 7.219, 18.427], [7.986, 1.879, 18.269], [7.431, 0.61, 22.789], [3.938, 5.863, 22.801], [4.001, 4.934, 18.921], [4.03, 1.955, 18.923], [9.547, 9.658, 17.113], [3.936, 9.743, 21.312], [2.042, 2.52, 17.447], [0.058, 1.822, 18.785], [7.436, 5.863, 22.806], [6.223, 8.95, 13.748], [9.186, 8.629, 21.038], [1.352, 1.473, 14.999], [1.548, 3.424, 15.531], [5.685, 3.379, 21.034], [0.443, 5.864, 22.809], [2.181, 1.905, 22.42], [10.159, 3.544, 16.374], [5.319, 9.878, 15.278], [4.601, 8.519, 18.076], [4.639, 8.24, 16.119], [0.436, 9.745, 21.314], [0.43, 0.61, 22.789], [9.188, 7.162, 22.434], [9.179, 0.287, 18.708], [7.434, 4.497, 21.331], [3.8, 9.93, 19.277], [3.932, 3.052, 22.85], [0.44, 8.308, 22.848], [0.438, 8.587, 13.196], [3.145, 8.622, 12.034], [3.392, 6.509, 15.407], [9.163, 2.543, 14.559], [1.548, 0.382, 11.662], [5.239, 10.492, 12.363], [5.491, 10.315, 17.33], [3.55, 0.042, 14.7], [8.553, 10.358, 15.193], [8.689, 7.049, 18.822], [8.85, 8.55, 13.925], [1.216, 9.224, 15.318]]}, "structure_after_r2SCAN": {"cell_angstrom": [10.5, 10.5, 28.0], "elements": "Si O O Si O O O O O O O O O O Si O O O O Si O Si O Si O O O Si O O Si O Si Si O O O O O Si O O Si Si Si Si Si O O O O O O Si Si O O O Si Si Si Si O O O O O O Si Si O O O O O Hf O O Hf Hf O O O Hf Hf O Hf O Hf O O Hf O O O O O O O O O O Hf Hf O Hf O Hf Hf Hf O O Hf O O O O O O O O Hf O O O O O O Hf O O Hf O Hf Hf O Hf O Hf Hf Hf O O O Ag Ag Ag Ag Ag Ag O O Ag Ag O O", "tags": "011000001100101101111111010100100110011011101011111001101100001100000110122221121212221222111222221221211121111121112211121121211222111122212122111111111111", "positions_angstrom": [[5.218, 5.362, 7.91], [7.381, 6.338, 14.093], [8.084, 3.809, 9.202], [4.324, 3.213, 6.021], [1.137, 1.319, 5.837], [6.629, 0.207, 6.039], [0.399, 10.289, 7.991], [4.559, 6.758, 7.351], [8.33, 5.645, 16.631], [4.282, 3.462, 15.165], [2.836, 3.386, 5.379], [2.194, 7.564, 6.567], [0.84, 8.112, 9.842], [7.838, 1.337, 8.157], [1.723, 3.963, 8.989], [9.619, 6.026, 9.836], [4.456, 1.588, 6.15], [8.93, 9.139, 9.585], [0.983, 6.051, 11.542], [8.527, 1.246, 11.962], [5.062, 5.462, 9.492], [4.662, 9.66, 9.35], [2.35, 7.41, 13.296], [5.993, 2.565, 11.652], [0.028, 6.51, 5.419], [7.458, 2.445, 12.406], [10.154, 7.907, 7.572], [7.642, 7.755, 13.301], [5.563, 3.87, 5.145], [4.366, 4.037, 7.444], [2.901, 0.437, 15.454], [4.326, 9.26, 6.198], [7.028, 4.199, 5.847], [9.436, 4.662, 8.978], [7.734, 10.332, 11.638], [3.38, 8.829, 8.563], [7.637, 2.713, 6.055], [6.149, 8.994, 9.883], [3.883, 10.269, 10.608], [1.472, 2.885, 6.116], [1.641, 5.646, 8.954], [7.781, 7.743, 11.644], [2.212, 5.942, 12.598], [0.607, 7.782, 6.249], [7.314, 5.362, 15.398], [0.201, 0.11, 6.37], [7.645, 9.025, 10.621], [3.526, 5.78, 11.647], [9.701, 1.235, 13.037], [5.344, 4.023, 11.504], [1.987, 4.798, 13.701], [1.792, 2.91, 7.707], [9.182, 0.542, 6.058], [4.189, 4.718, 10.638], [7.812, 2.226, 9.476], [9.522, 5.233, 7.468], [6.329, 2.038, 10.15], [0.175, 3.68, 9.437], [10.381, 8.952, 8.804], [7.81, 1.194, 6.555], [5.103, 0.162, 6.591], [3.623, 8.076, 7.138], [3.003, 3.745, 10.001], [8.979, 1.703, 10.467], [5.194, 0.178, 8.199], [0.514, 9.245, 5.534], [6.644, 5.122, 7.142], [0.252, 3.848, 5.642], [9.777, 5.136, 5.881], [0.672, 6.482, 10.023], [3.419, 8.072, 18.178], [8.309, 4.967, 5.159], [1.153, 4.92, 19.043], [6.481, 8.985, 20.894], [6.482, 6.266, 20.709], [2.984, 7.521, 22.291], [2.984, 6.267, 20.709], [5.073, 1.869, 12.76], [10.121, 3.832, 18.159], [6.479, 2.265, 22.283], [8.14, 10.388, 19.108], [4.729, 0.972, 22.647], [3.004, 5.318, 16.652], [8.23, 10.103, 21.18], [1.232, 4.858, 21.197], [2.978, 3.74, 20.901], [1.64, 9.118, 17.327], [8.228, 3.412, 22.717], [9.978, 2.265, 22.285], [9.981, 3.744, 20.904], [5.95, 5.362, 16.386], [4.646, 3.798, 17.223], [6.15, 2.468, 16.756], [8.23, 8.667, 22.713], [2.974, 1.017, 20.696], [9.985, 6.272, 20.716], [9.978, 1.018, 20.696], [2.983, 8.987, 20.893], [3.011, 10.818, 17.096], [1.229, 3.412, 22.718], [6.479, 1.014, 20.695], [8.414, 4.814, 19.074], [4.731, 4.855, 21.19], [2.903, 1.521, 18.692], [1.044, 7.292, 17.733], [6.584, 1.295, 18.466], [4.733, 8.669, 22.712], [2.622, 6.21, 18.415], [6.884, 5.779, 18.257], [5.997, 2.44, 14.643], [1.361, 10.23, 19.052], [7.181, 0.82, 14.68], [6.482, 7.519, 22.292], [7.37, 3.888, 14.721], [6.992, 7.681, 18.359], [8.648, 2.24, 18.126], [8.228, 0.971, 22.652], [4.734, 6.224, 22.664], [4.827, 5.245, 18.786], [4.774, 2.427, 18.827], [10.348, 10.005, 17.004], [4.732, 10.104, 21.176], [2.827, 2.937, 17.277], [0.79, 2.238, 18.643], [8.232, 6.224, 22.67], [6.256, 8.581, 13.589], [9.982, 8.99, 20.902], [2.056, 1.695, 14.885], [2.186, 3.722, 15.419], [6.482, 3.739, 20.898], [1.239, 6.225, 22.673], [2.978, 2.265, 22.284], [10.812, 3.848, 16.284], [6.022, 9.782, 15.179], [5.356, 8.766, 18.054], [5.147, 8.271, 16.167], [1.233, 10.106, 21.178], [1.226, 0.97, 22.653], [9.984, 7.522, 22.298], [9.907, 0.692, 18.572], [8.231, 4.858, 21.195], [4.79, 10.397, 19.1], [4.729, 3.413, 22.713], [1.236, 8.668, 22.712], [0.381, 8.174, 13.795], [2.861, 8.878, 11.841], [3.643, 7.015, 15.16], [9.538, 2.821, 14.732], [1.175, 0.28, 12.977], [5.229, 10.128, 12.397], [6.416, 10.279, 17.133], [4.45, 0.498, 14.948], [9.303, 10.522, 15.184], [9.438, 7.443, 18.65], [8.864, 8.514, 14.011], [2.134, 9.504, 15.278]]}, "run_times": ["melt and quench of 2 cells with the learned potential PET-MAD, 64 runs (156 atoms): 2,082 to 5,046 s each on 4 vCPUs (AMD EPYC, Intel Xeon).", "r²SCAN relaxation, 124 runs (156 atoms): 103 to 966 s each on 16 vCPUs (AMD EPYC, Intel Xeon).", "HSE06 single point, 4 runs (156 atoms): 426 to 676 s each on 16 vCPUs (AMD EPYC, Intel Xeon)."]}